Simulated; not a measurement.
{"formula": "V4CP2N", "space_group": "P-3m1", "property": "orbital make-up of the electronic states", "method": {"name": "r²SCAN, with Löwdin's projections of the states", "program": "our DFT code", "known_error": "In our tests on 61 crystals, our DFT code and VASP agreed within 0.05 eV on a centre and 1 point on a share nine times in ten, but another choice of orbitals often changes a share by 10 to 60% of itself, and typically moves a centre by 0.1 eV, or by 0.3 for an early metal's d and 0.7 for a metal's p."}, "notes": ["Our DFT code projects the states on free atoms' orbitals, made orthogonal by Löwdin's method, and our own script averages over energy, so counts and shares are approximate.", "A shell's centre is the mean energy of the middle 80% of its filled states, over all its element's atoms, and its marks are the means around their 10% and 90% points. Its count includes its share of the bonds, so a formally empty shell has one too.", "What a shell has below the lowest energy that is counted, as in the 2s bands of N, O and F, is left out, so its count can be short.", "Energies are from the Fermi level, and states are counted down to −12 eV. A shell may have gaps between its marks, so its centre is a mean and needn't be a level. Weight in a distant band can pull a mark far out, and the centre too.", "Densities of states are of both spins, and are converged to about 5%, except beside narrow peaks and in dips. Those at the Fermi level are averaged over about 0.1 eV, so beside a steep edge they take in its tail.", "The rest of the states lies in shells that aren't named, such as most elements' outer s, or in no orbital, as between the atoms. Most metals' empty p shells aren't projected on, so their neighbours' counts and shares take in part of that weight."], "structure": {"cell": {"a": 3.06, "c": 10.815}, "sites": [["V", "2d", "1/3", "2/3", 0.0981], ["V", "2d", "1/3", "2/3", 0.4055], ["C", "1a", 0, 0, 0], ["P", "2d", "1/3", "2/3", 0.7488], ["N", "1b", 0, 0, 0.5]], "relaxed_in": "r²SCAN", "starting_structure": "a calculated one from the Open Quantum Materials Database"}, "values": {"filled_shells": {"V 3d": {"electrons_per_atom": 3.8, "centre_eV": -3.15, "lower_mark_eV": -6.8, "upper_mark_eV": -0.5}, "C 2p": {"electrons_per_atom": 3.3, "centre_eV": -4.71, "lower_mark_eV": -6.3, "upper_mark_eV": -3.3}, "P 3p": {"electrons_per_atom": 3.6, "centre_eV": -4.53, "lower_mark_eV": -7.0, "upper_mark_eV": -1.9}, "N 2p": {"electrons_per_atom": 4.1, "centre_eV": -6.53, "lower_mark_eV": -7.8, "upper_mark_eV": -4.7}}, "states_at_the_fermi_level_per_eV_per_atom": 0.56, "mean_states_per_eV_per_atom_in_ranges_from_the_fermi_level": {"−1.5 to 0 eV": 0.39, "−0.3 to 0 eV": 0.47, "0 to 0.3 eV": 0.66, "0 to 1.5 eV": 1.07}, "shares_at_the_fermi_level_percent": {"V 3d": 87, "P 3p": 6, "N 2p": 2, "C 2p": 2, "the rest": 3}, "states_at_the_fermi_level_per_eV_per_atom_of_its_element": {"V 3d": 0.97, "C 2p": 0.074, "P 3p": 0.14, "N 2p": 0.096}}, "ground_state": {"method": "r²SCAN", "program": "our DFT code", "energy_above_hull_meV_per_atom": 78, "magnetic_order": "none"}, "notes_on_the_results": {"notes": ["Within 1.5 eV of the Fermi level the density of states, per eV and atom and averaged over about 0.1 eV, is highest (1.38) at +0.75 eV. Within 1.5 eV of the Fermi level it is lowest (0.19) at −1.05 eV."]}, "run_times": {"this_property": ["Our DFT code, r²SCAN single point with density of states (8 atoms, 676 k-points, 3,750-point k-mesh for the density of states): 11 s on 16 vCPUs (AMD EPYC)."]}}